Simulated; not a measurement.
{"property": "adsorption energy", "adsorbate": "AlMe3", "adsorbate_name": "trimethylaluminium", "adsorbate_formula": "C3H9Al", "surface": "bare Ag(111)", "series": ["Adsorption of the methylaluminium chlorides on bare Ag(111), changing the number of Cl", "Adsorption of compounds of Al on bare Ag(111), changing the ligands", "Adsorption of the compounds MMe3 on bare Ag(111), changing the central atom M", "Adsorption of AlMe3 on the close-packed faces of bare metals, changing the metal"], "definition": "The energy of the slab with one adsorbate, less those of the relaxed clean slab and the free adsorbate, so that a negative one means binding. It has no zero-point, thermal or spin–orbit term.", "method": "Plane-wave PAW DFT, with a dipole correction and Gaussian smearing of 0.2 eV, extrapolated to none. r²SCAN+rVV10 relaxed the slabs at a cutoff of 570 eV with a shifted 2×2 mesh, and their energies are single points with a shifted 4×4 mesh. rev-vdW-DF2 and vdW-DF2 each relaxed the lowest structure and its references again, with no search of its own (so a looser form may be lower in it) and with the slab scaled to its own lattice, at 510 eV (570 for vdW-DF2). The free adsorbate is in a box, at Γ with 0.01 eV of smearing, relaxed from a conformer that the learned potential OrbMol chose. The DFT code's cutoffs are the middle of a smooth edge, and its single points have its search for lower electronic states. The slab's runs have no spin.", "slab": "The slab was cut from the bulk crystal, with 4 atomic layers. The lowest 2 are held at the bulk's places. Its cell has 64 Ag, and one adsorbate on one side, which is 0.87 per nm².", "search": "The learned potential PET-MAD with D3 and another learned potential proposed poses from 240 starts and 48 further moves. DFT took a few steps in 10 trials, and went on to relax 5. The search was for the whole molecule, and didn't look for its reactions, whose products may lie much lower. Starts were put in contact, so a barrier may lie between the gas and a structure here.", "known_errors": "Against 16 measured energies of NH₃ and small organic molecules on Cu, Ag, Au and Pt, r²SCAN+rVV10 failed our check. It missed them by 0.22 eV on average (31% of their mean), always binding too strongly, and changes between like cases by 0.22 eV (42%). The other methods' errors in the energies were 11% in rev-vdW-DF2, 34% in vdW-DF2 and 55% in RPBE (4 cases). None of those adsorbates had Al. Against the RPA on its own structures, on Cu, Ru, Mo and TiN, r²SCAN+rVV10 bound molecules more strongly by 0.42 eV on average (44%, in 38 cases), and atoms and radicals by 0.45 eV (12%, in 17). rev-vdW-DF2 did so by 21% and 13%. In 70 random cases, two searches that were at least as thorough as this one differed by over 0.05 eV in five (by up to 1.2 eV, or about 50%), and in a sixth only one of them found a minimum with the molecule whole. So a lower structure is missed in a few per cent or more. In 25 cases, 1.3 to 2 times the area moved the energy by 0.02 eV on average (1%), and 0.19 at most. On ten metallic faces two more held layers moved CO's and O's energies by 0.06 eV on average (2%), and by 0.13 at most.", "notes": ["The energies count from a single molecule, but its vapour can be largely dimers or larger clusters, from which it would bind less strongly."], "adsorption_energy_eV": {"r²SCAN+rVV10": -0.91, "rev-vdW-DF2": -0.63, "vdW-DF2": -0.43}, "agreement": "The 3 functionals agree on the sign. They span 0.48 eV, or 53% of r²SCAN+rVV10's value.", "the_same_from_half_of_Al2Me6_eV": {"r²SCAN+rVV10": -0.35, "rev-vdW-DF2": -0.19, "vdW-DF2": -0.21}, "log10_of_the_desorption_rate_per_s": {"about": "Only an estimate, which takes the binding energy for the barrier. Its prefactor of 1e16 per second is assumed, and could be off by two or three powers of ten. Each 0.1 eV of error in the energy is about another, and r²SCAN+rVV10 mostly binds too strongly, so the true rate is probably higher, and may lie outside the range. A reaction may come first.", "150 °C": {"r²SCAN+rVV10": 5, "range_over_the_functionals": [5, 11]}, "300 °C": {"r²SCAN+rVV10": 8, "range_over_the_functionals": [8, 12]}}, "in_r²SCAN+rVV10": {"geometry": {"about": "A bond here is a distance within 0.4 Å of the sum of two covalent radii, or 0.3 Å with H.", "binding": "Its Al is bonded to 3 Ag of the surface, in a hollow with no atom of the next layer beneath it.", "bonds_to_the_surface": {"adsorbate Al (which had bonds to 3 C) to surface Ag": {"ang": [2.92, 2.93, 2.93], "bond_index_ICOBI": [0.17, 0.17, 0.17]}}, "height_of_its_lowest_Al_over_the_outermost_Ag_ang": 2.43, "its_most_changed_bonds_free_and_adsorbed_ang": {"Al–C": [[1.953, 1.989], [1.953, 1.989], [1.953, 1.988]], "C–H": [[1.092, 1.103], [1.095, 1.103], [1.095, 1.102], [1.095, 1.093]]}, "angles_free_and_adsorbed_deg": {"at its bonded Al": [[120.0, 120.0, 120.0], [113.5, 113.5, 113.6]]}, "largest_move_in_the_slab_but_for_H_ang": {"Ag": 0.04}, "shortest_distance_to_its_periodic_images_ang": 6.32}, "parts_of_the_energy_eV": {"straining_the_slab": 0.01, "straining_the_adsorbate": 0.35, "between_its_periodic_images_without_the_slab": 0.0, "joining_the_two_in_those_shapes": -1.27}, "rVV10's_term_within_the_whole_eV": -0.47, "bader_charges_e": {"net_on_the_adsorbate's_atoms": -0.02, "at_its_closest_bonds_before_and_after": {"adsorbate Al (which had bonds to 3 C)": [2.35, 2.27], "surface Ag": [-0.02, -0.04]}}, "dipole_of_the_free_adsorbate_debye": 0.0, "work_function_clean_and_covered_eV": [4.51, 4.43], "d_band_centre_of_the_clean_site_from_the_fermi_level_eV": {"Ag": -4.39}, "other_relaxed_structures": [{"binding": "Its Al is bonded to 3 Ag of the surface, in a hollow with an atom of the next layer beneath it.", "closest_bonds": ["adsorbate Al (which had bonds to 3 C) to surface Ag, 2.92 Å", "adsorbate Al (which had bonds to 3 C) to surface Ag, 2.93 Å"], "energy_from_the_same_zero_eV": -0.91}], "structure": {"about": "In Å, from the slab's nearest atom, with z along the outward normal.", "cell_ang": [[11.53, 0.0, 0.0], [-5.765, 9.985, 0.0], [0.0, 0.0, 28.0]], "adsorbate": ["Al -1.44 -0.83 2.41", "C 0.27 0.05 2.92", "H 0.41 1.10 2.63", "H 1.19 -0.49 2.68", "H 0.19 0.06 4.02", "C -3.05 0.21 2.93", "H -3.05 1.27 2.68", "H -3.00 0.15 4.03", "H -4.02 -0.21 2.65", "C -1.52 -2.75 2.92", "H -2.44 -3.28 2.67", "H -0.67 -3.38 2.65", "H -1.51 -2.68 4.02"], "nearest_atoms_of_the_slab": ["Ag 0.00 0.00 0.00", "Ag -2.88 0.00 0.00", "Ag -1.44 -2.49 0.00", "Ag 1.45 2.51 -0.04", "Ag 0.01 -5.00 -0.04", "Ag -5.77 0.00 -0.04", "Ag -2.88 -5.00 -0.04", "Ag 2.89 0.00 -0.04", "Ag -4.33 2.51 -0.04", "Ag 1.46 -2.50 -0.04", "Ag -1.44 2.52 -0.04", "Ag -4.34 -2.50 -0.04"]}}, "as_the_other_functionals_relaxed_it": {"rev-vdW-DF2": {"lattice_longer_by_percent": 0.8, "bond_from_its_Al_to_Ag_ang": 3.0}, "vdW-DF2": {"lattice_longer_by_percent": 6.2, "binding": "No atom of it is within bonding distance of the surface, and it has no ordinary hydrogen bond.", "distance_from_its_Al_to_Ag_ang": 3.47}}, "orbital_levels_from_the_vacuum_eV": {"about": "An empty level within 1.2 eV of the vacuum is left out.", "r²SCAN+rVV10": {"free_adsorbate": {"highest_filled": -6.51}}}, "runs_below": "They are those on the slab with its adsorbate, and any that ran out of memory. The references' had like inputs, and are left out with their warnings. The first steps were stopped after six on purpose, which the DFT code can call a failure.", "run_times": ["relaxations with a learned potential, and not DFT (77 atoms): 15 s on one shared H100.", "search for poses with the learned potential PET-MAD-S 1.6.0 and D3 (77 atoms): 692 s on 16 vCPUs (Intel Xeon).", "r²SCAN+rVV10 first steps from several poses in the DFT code, 3 runs (77 atoms): 470 to 1,394 s each on 8 vCPUs (AMD EPYC).", "r²SCAN+rVV10 relaxation, 4 runs (77 atoms): 161 to 1,012 s each on 8 vCPUs (AMD EPYC, Intel Xeon).", "r²SCAN+rVV10 single point, 3 runs (77 atoms): 315 to 819 s each on 16 vCPUs (AMD EPYC).", "rev-vdW-DF2 relaxation (77 atoms): 541 s on 8 vCPUs (AMD EPYC).", "rev-vdW-DF2 single point (77 atoms): 245 s on 16 vCPUs (Intel Xeon).", "vdW-DF2 relaxation (77 atoms): 509 s on 8 vCPUs (AMD EPYC).", "vdW-DF2 single point (77 atoms): 161 s on 16 vCPUs (AMD EPYC).", "run in the DFT code that needed more memory: 50 s on 8 vCPUs (AMD EPYC)."]}